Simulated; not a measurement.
{"formula": "Na5OsO6", "space_group": "C2/m", "property": "Mössbauer parameters", "of": {"nucleus": "189Os"}, "method": {"name": "r²SCAN", "program": "dft", "known_error": "These runs use the DFT code's usual PAW data, as the ground state did."}, "notes": ["The parameters are for atoms at rest. Velocities are for the γ ray of 36.2 keV. The coupling is eQVzz, for the ground level's tabulated quadrupole moment Q of +860 mb (Stone, IAEA, INDC(NDS)-0833, 2021).", "The hyperfine field rests on the calculated magnetic order, leaves out its orbital and dipolar parts, which can be as large, and isn't given as a value. It has hardly been tested at this nucleus, and may be several times off.", "The isomer shift is against a source of ¹⁸⁹Ir, from the density at the nucleus by a straight line that is fitted to the measured shifts of 5 sites. So few sites, none of them in an alloy, make the known error itself unsure, and three of them are complex ions, which we calculated in salts of our own choice. We haven't compared this nucleus's calculated couplings with measured ones.", "Spin–orbit coupling is left out, which can move the gradients at and beside Os. In our tests it moved some heavy elements' by next to nothing, and Bi's in Bi₂Se₃ by over half.", "The gradients are those of the magnetic state, whose order, uneven filling of the orbitals or slight distortion can give a site a gradient or an asymmetry that the structure's symmetry forbids.", "The gradient at Os depends on how its open d shell is filled, which spin–orbit coupling, left out here, can change. In our tests on four salts of Fe with nearly degenerate d orbitals, the splittings were mostly 1.6 to 3 times too large.", "The remaining notes are on the crystal's structure and ground state.", "The magnetic orders were compared without spin–orbit coupling, which is strong on Os, and can change which is lowest.", "r²SCAN can choose the wrong magnetic order, or give one to a crystal that really has none."], "caution": "The crystal's structure or ground state is in some doubt; see the notes after the results.", "structure": {"cell": {"a": 5.637, "b": 9.681, "c": 5.546, "beta": 110.55}, "sites": [["Na", "2a", 0, 0, 0], ["Na", "4g", 0, 0.3234, 0], ["Na", "4h", 0, 0.1676, 0.5], ["Os", "2d", 0, 0.5, 0.5], ["O", "4i", 0.2998, 0, 0.7033], ["O", "8j", 0.2116, 0.3595, 0.717]], "relaxed_in": "r²SCAN", "starting_structure": "a calculated one from the Materials Project"}, "values": {"sites": {"Os": {"isomer_shift_mm_per_s": -1.82, "quadrupole_coupling_mm_per_s": 9.97, "Vzz_1e21_V_per_m2": 14.0, "asymmetry": 0.11, "Vzz_axis": "towards a neighbouring O", "contact_hyperfine_field_T": null}}}, "ground_state": {"method": "r²SCAN", "program": "dft", "energy_above_hull_meV_per_atom": 0, "magnetic_order": "antiferromagnetic"}, "notes_on_the_results": {"notes": ["At Os the calculation gives a contact hyperfine field of size 35.4 T.", "By Löwdin's projections in the DFT code, Os's d orbitals hold 5.49 electrons, and dxy + dx²−y² − (dxz + dyz)/2 − dz² is +0.37, with z along the axis of Vzz. These counts move charge from anions to cations, so they compare only between sites with like neighbours, and to about 0.03 electron. A positive imbalance makes Vzz more positive, but uneven p orbitals, which aren't counted, often outweigh it.", "The remaining notes are on the crystal's structure and ground state.", "Without a U, the gap in r²SCAN of a compound with moments on an open d shell can be several times too narrow."]}, "run_times": {"this_property": ["r²SCAN single point with electric field gradients (24 atoms, 300 k-points, spin-polarised): 56 s on 16 vCPUs (Intel Xeon).", "r²SCAN single point (24 atoms, 300 k-points, spin-polarised): 64 s on 16 vCPUs (AMD EPYC).", "Together these used 32 vCPU-minutes."]}}